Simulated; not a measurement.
{"formula": "Ta3WIr4", "space_group": "Pmmm", "property": "electric field gradients and quadrupole couplings", "method": {"name": "r²SCAN", "program": "dft", "known_error": "These runs use's own PAW data, which differ from the ground state's."}, "notes": ["The gradients are for atoms at rest. Vzz is the tensor's principal value of largest size. A coupling is the size of eQVzz/h, for the isotope's tabulated quadrupole moment Q (Stone, IAEA, INDC(NDS)-0833, 2021). A site's number counts its element's sites in the structure's order.", "Spin–orbit coupling is left out, which can move the gradients at and beside Ta, W and Ir. In our tests it moved some heavy elements' by next to nothing, and Bi's in Bi₂Se₃ by over half.", "We haven't compared a gradient at W with measurement, so the known error doesn't cover it."], "caution": "Some of these results are doubtful; see the notes after them.", "values": {"sites": {"Ta1": {"Vzz_1e21_V_per_m2": 2.19, "asymmetry": 0.23, "isotope": "181Ta", "quadrupole_coupling_size_MHz": 168, "highest_NQR_line_MHz": 35.9}, "Ta2": {"Vzz_1e21_V_per_m2": 3.18, "asymmetry": 0.31, "isotope": "181Ta", "quadrupole_coupling_size_MHz": 244, "highest_NQR_line_MHz": 51.8}, "W": {"Vzz_1e21_V_per_m2": 6.45, "asymmetry": 0.98}, "Ir1": {"Vzz_1e21_V_per_m2": -3.37, "asymmetry": 0.6, "Vzz_axis": "along b", "isotope": "191Ir", "quadrupole_coupling_size_MHz": 66.4, "highest_NQR_line_MHz": 35.2}, "Ir2": {"Vzz_1e21_V_per_m2": -4.81, "asymmetry": 0.01, "Vzz_axis": "along a", "isotope": "191Ir", "quadrupole_coupling_size_MHz": 94.8, "highest_NQR_line_MHz": 47.4}, "Ir3": {"Vzz_1e21_V_per_m2": -2.25, "asymmetry": 0.38, "Vzz_axis": "along a", "isotope": "191Ir", "quadrupole_coupling_size_MHz": 44.4, "highest_NQR_line_MHz": 22.7}}}, "structure": {"cell": {"a": 3.874, "b": 4.003, "c": 8.051}, "sites": [["Ta", "1a", 0, 0, 0], ["Ta", "2r", 0, 0.5, 0.2622], ["W", "1c", 0, 0, 0.5], ["Ir", "1f", 0.5, 0.5, 0], ["Ir", "1h", 0.5, 0.5, 0.5], ["Ir", "2s", 0.5, 0, 0.2527]], "relaxed_in": "r²SCAN", "starting_structure": "a calculated one from the Alexandria database"}, "ground_state": {"method": "r²SCAN", "program": "dft", "energy_above_hull_meV_per_atom": 19, "magnetic_order": "none"}, "notes_on_the_results": {"notes": ["At Ir3, a coarser mesh of k-points changes the gradient by 7%.", "By Löwdin's projections in the DFT code, Ir1's d orbitals hold 7.91 electrons, and dxy + dx²−y² − (dxz + dyz)/2 − dz² is −0.01, with z along the axis of Vzz; Ir2's d orbitals hold 7.89 electrons, and dxy + dx²−y² − (dxz + dyz)/2 − dz² is +0.02, with z along the axis of Vzz; Ir3's d orbitals hold 7.90 electrons, and dxy + dx²−y² − (dxz + dyz)/2 − dz² is +0.01, with z along the axis of Vzz. These counts move charge from anions to cations, so they compare only between sites with like neighbours, and to about 0.03 electron. A positive imbalance makes Vzz more positive, but uneven p orbitals, which aren't counted, often outweigh it.", "The gradient at Ir1, Ir2 and Ir3 is less sure than the known error says.", "At Ta1, Ta2 and W, a coarser mesh of k-points may change the gradient by up to a quarter, or by 0.04 × 10²¹ V/m² where it is small.", "Where the asymmetry is near 1, Vzz's sign and axis say little."]}, "run_times": {"this_property": ["r²SCAN single point with electric field gradients (8 atoms, 3,150 k-points): 2.4 min on 4 vCPUs (Intel Xeon).", "r²SCAN single point with electric field gradients on a coarser k-mesh as a check (8 atoms, 1,408 k-points): 1.9 min on 4 vCPUs (Intel Xeon).", "r²SCAN single point (8 atoms, 700 k-points): 34 s on 4 vCPUs (AMD EPYC).", "Together these used 19 vCPU-minutes."]}}